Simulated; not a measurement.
{"formula": "LaNiGe2", "space_group": "Cmcm", "property": "phonon-limited electrical resistivity", "method": {"name": "Harmonic phonons and their coupling to the electrons by linear response in r²SCAN, without spin–orbit coupling, and then the Boltzmann equation, whose result our own script scales to the converged plasma energy", "program": "dft", "known_error": "In our tests it gave 0.35 to 1.6 times the measured resistivities of 37 compounds, and typically 0.85 times."}, "notes": ["The mesh of phonons stands for a supercell 13 Å wide. The electrons' smearing of 0.4 eV, with which the phonons were calculated, can hide a weak charge-density wave. For the sums over the Fermi surface, the phonons and their coupling were interpolated onto a much denser mesh.", "The resistivity that is given without an axis is the inverse of the conductivity's mean over directions, the mean free path is a mean too, and the plasma energy a root mean square.", "In our tests on 20 superconductors, λ in r²SCAN was typically 1.5 times the value inferred from experiment."], "caution": "Some of these results are doubtful; see the notes after them.", "structure": {"cell": {"a": 4.329, "b": 16.857, "c": 4.238}, "sites": [["La", "4c", 0, 0.1089, 0.25], ["Ni", "4c", 0, 0.3168, 0.25], ["Ge", "4c", 0, 0.4566, 0.25], ["Ge", "4c", 0, 0.75, 0.25]], "relaxed_in": "r²SCAN", "starting_structure": "a calculated one from the Materials Project"}, "values": {"resistivity_300K_microohm_cm": 25, "resistivity_by_axis_300K_microohm_cm": {"a": 22, "b": 43, "c": 20}, "resistivity_rise_300K_percent_per_K": 0.36, "resistivity_77K_microohm_cm": 4.3, "resistivity_of_8nm_wire_along_best_of_three_axes_300K_microohm_cm": 35, "current_weighted_mean_free_path_300K_nm": 6.5, "drude_lifetime_300K_fs": 11, "electronic_thermal_conductivity_by_wiedemann_franz_300K_W_per_m_K": 29, "plasma_energy_eV": 4.3, "plasma_energy_by_axis_eV": {"a": 4.6, "b": 3.3, "c": 4.7}, "root_mean_square_fermi_speed_1e6_m_per_s": 0.55, "states_of_both_spins_at_fermi_level_per_eV_per_atom": 0.45, "electron_phonon_coupling_lambda": 0.4, "transport_electron_phonon_coupling": 0.41, "phonon_energy_below_which_half_of_the_transport_coupling_lies_meV": 15, "phonon_energy_below_which_half_of_the_resistivity_at_77K_lies_meV": 14}, "ground_state": {"method": "r²SCAN", "program": "dft", "energy_above_hull_meV_per_atom": 0, "magnetic_order": "none"}, "notes_on_the_results": {"notes": ["In μΩ cm, the resistivity is 1207 times the transport coupling, λ_tr, over the square of the plasma energy in eV, times 0.97 for how fully 300 K excites the phonons, and times 0.97 for the rest: the current favours the states that scatter least, and the bands change within kT of the Fermi level. The rise with temperature and the value at 77 K are by Ziman's formula, which at 77 K lay 10 to 80% above the full Boltzmann equation in our tests.", "The wire is a square one along c, the best of three directions at right angles, whose walls scatter every electron diffusely. Wires in other directions may differ: in our two tests on cubic metals, they gave up to 7% more in NiAl, and about twice as much in ReO₃.", "The mean free path isn't scaled to the converged plasma energy, and its convergence with the mesh for the Fermi surface wasn't checked. With an eighth of the points on the mesh for the Fermi surface, the resistivity comes out 1% lower, and the wire's differs by 1%. The full mesh's density of states is within 3% of the converged one. The phonons' own mesh wasn't refined. The phonons were calculated directly at none of the wavevectors that would double the primitive cell, so an instability there could be missed."]}, "run_times": {"this_property": ["r²SCAN single point, 2 runs (8 atoms): 6 s (64 k-points) and 18 s (540 k-points) on 4 vCPUs (AMD EPYC).", "r²SCAN relaxation (8 atoms, 280 k-points, 2 steps): 7 s on 16 vCPUs (AMD EPYC).", "r²SCAN DFPT electron–phonon coupling with its ground state, Boltzmann resistivity and Eliashberg equations (8 atoms, 405 k-points, 15-point q-mesh, 7,680-point fine k- and q-mesh): 38 min on 60 vCPUs (Intel Xeon).", "Together these used 38 vCPU-hours."]}}